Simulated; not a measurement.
{"formula": "LaCo3O6", "space_group": "C2/m", "property": "spin–orbit splittings at the band edges", "method": {"name": "r²SCAN with spin–orbit coupling", "program": "dft", "known_error": "In our tests on 11 semiconductors with no atom heavier than tellurium, r²SCAN's split-off energies were typically 5% under the measured ones (in Carrier and Wei, arXiv:cond-mat/0403409), while its gaps are usually too narrow, and its spin splittings have had only one test against measurement (Sakano et al., arXiv:1205.3005)."}, "notes": ["The bands, and so the gap, were made self-consistent with spin–orbit coupling, with no atom moved.", "The crystal has an inversion, which with time reversal keeps every level twofold, so no band's spins are split.", "Coordinates of k are in the reciprocal axes of the conventional cell.", "The remaining notes are on the crystal's structure and ground state.", "In a compound of low-spin Fe, Co or Ni without moments, the gap in r²SCAN+U can be too wide as well as too narrow."], "values": {"r²SCAN_gap_without_the_coupling_eV": 1.88, "r²SCAN_gap_with_the_coupling_eV": 1.88, "valence_top_at": "near k = (0.19, 0.56, 0.33)", "conduction_bottom_at": "near k = (0.25, 0.69, 0.21)", "valence_spin_splitting_meV": 0, "valence_spin_splitting_coefficient_α_eV_Å": 0, "conduction_spin_splitting_meV": 0, "conduction_spin_splitting_coefficient_α_eV_Å": 0}, "structure": {"cell": {"a": 4.897, "b": 8.479, "c": 5.813, "beta": 106.19}, "sites": [["La", "2a", 0, 0, 0], ["Co", "2d", 0, 0.5, 0.5], ["Co", "4h", 0, 0.1679, 0.5], ["O", "4i", 0.2261, 0, 0.6787], ["O", "8j", 0.2262, 0.3332, 0.6801]], "relaxed_in": "r²SCAN+U (U = 2.3 eV on Co)", "starting_structure": "a guess, made by putting other elements into another crystal's structure, and relaxing or resizing it with learned potentials"}, "ground_state": {"method": "r²SCAN+U", "program": "dft", "energy_above_hull_meV_per_atom": 6, "magnetic_order": "none"}, "notes_on_the_results": {"notes": ["Without the coupling, neither edge is a threefold level that lies clear of the other bands, so no split-off energy is given."]}, "run_times": {"this_property": ["r²SCAN single point, 2 runs (10 atoms): 9 s (100 k-points) and 16 s (360 k-points) on 4 vCPUs (AMD EPYC).", "r²SCAN single point with band energies, 3 runs (10 atoms, 100 k-points): from 8 s (bands at 25 k-points) to 19 s (bands at 162 k-points) on 4 vCPUs (AMD EPYC), summing to 38 s.", "r²SCAN+SOC single point with band energies (10 atoms, 100 k-points, with a search for the band edges over many further k-points): 8 s on 16 vCPUs (AMD EPYC).", "Together these used 6.3 vCPU-minutes."]}}